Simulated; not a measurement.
{"formula": "CaMn2O4", "space_group": "Cmcm", "property": "relaxed structure and formation energy", "method": {"name": "r²SCAN+U (U = 1.7 eV on Mn)", "program": "dft", "known_error": "On oxides and halides with a U in our tests, it missed measured formation enthalpies by 0.03 eV per atom and volumes by 1% on average. Its competing phases and elements may have used any of our builds. Put on one zero, their energies agreed within 0.13 meV per atom in nine of ten, but about one magnetic run in fifty ended in another state."}, "notes": ["A learned potential took the relaxation's first steps, and DFT finished it. No distortion of lower symmetry was looked for, except any that an order of spins or orbitals brings, so the crystal may be unstable against one.", "The hull is built from a list of measured and predicted phases of these elements, in the same method. Most of those were relaxed by a learned potential and then loosely by DFT, which in a few left the potential's cell as it was.", "The energies of the metals with a U, and of O₂, F₂ and Cl₂, each have a shift that is fitted to measured formation enthalpies.", "A label such as O1 counts that element's sites, in the structure's order.", "The formation energy is relative to fcc Ca, Mn's fitted energy and O₂'s fitted energy.", "The relaxed crystal is itself among the listed phases, one from the Materials Project.", "Its gap is called direct or indirect in the zone of the magnetic cell, which is twice as large as the crystal's primitive cell and folds its bands.", "In our tests on oxides, the gap in r²SCAN with a U missed measured ones by 0.5 eV on average, and was about as often too wide as too narrow.", "r²SCAN+U can choose the wrong magnetic order, or give one to a crystal that really has none."], "caution": "Some of these results are doubtful; see the notes after them.", "values": {"formation_energy_eV_per_atom": -2.422, "energy_above_hull_meV_per_atom": 47, "band_gap_eV": 0.31, "gap_is_direct": true, "least_direct_gap_eV": 0.31, "density_g_per_cm3": 4.75, "volume_Å3_per_atom": 10.68, "magnetic_order": "antiferromagnetic", "kind_of_order_is_decided_in_this_method": true, "net_moment_μB_per_formula_unit": 0.0, "dimensions_of_bonding": 3, "is_polar": false, "nearest_neighbours_Å": {"Mn–O": 1.88, "Ca–O": 2.29}, "neighbours": {"Ca": "8 O (2 at 2.29, 4 at 2.41 and 2 at 2.61 Å) [1 more O at 3.31 Å]", "Mn": "6 O at 1.88 to 2.18 Å [MnO₆ octahedron, uneven bonds, angles 82 to 95°]", "O1": "4 Mn at 2.18 Å and 2 Ca at 2.61 Å", "O2": "2 Mn at 1.89 Å (137° apart) and 2 Ca at 2.29 Å", "O3": "3 Mn (1 at 1.88 and 2 at 2.12 Å) and 2 Ca at 2.41 Å"}, "shortest_distances_of_other_pairs_Å": {"Mn–Mn": 3.02, "Ca–Ca": 3.11, "Ca–Mn": 3.14}, "lowest_mixture_of_other_formulas": [{"formula": "Mn3O4", "space_group": "I4_1/amd", "share_of_atoms": 0.5, "formation_energy_eV_per_atom": -2.061}, {"formula": "Ca2MnO4", "space_group": "I4_1/acd", "share_of_atoms": 0.5, "formation_energy_eV_per_atom": -2.784, "structure_is_from": "the Materials Project"}], "energy_above_that_mixture_meV_per_atom": 0}, "measured": ["Measured on CaMn2O4 (marokite, Pbcm): density 4.63 g/cm³ (single crystal, X-ray density).", "Measured on CaMn2O4 (marokite, Pbcm): density 4.64 g/cm³ (single crystal).", "Measured on CaMn2O4 (Pbcm): volume 10.84 Å³/atom (280 K, diffraction).", "Measured on CaMn2O4 (Pbcm): volume 10.89 Å³/atom (293 K, diffraction).", "Measured on CaMn2O4 (Pbcm): volume 10.91 Å³/atom (300 K, diffraction)."], "structure": {"cell": {"a": 3.11, "b": 9.983, "c": 9.628}, "sites": [["Ca", "4c", 0, 0.1007, 0.25], ["Mn", "8f", 0, 0.3618, 0.0677], ["O", "4a", 0, 0, 0], ["O", "4c", 0, 0.4319, 0.25], ["O", "8f", 0, 0.2768, 0.6067]], "relaxed_in": "r²SCAN+U (U = 1.7 eV on Mn)", "before_relaxation": {"source": "a calculated one from the Materials Project", "space_group": "Cmcm", "cell": {"a": 3.147, "b": 10.142, "c": 9.794}, "sites": [["Ca", "4c", 0, 0.1035, 0.25], ["Mn", "8f", 0, 0.3632, 0.0688], ["O", "4a", 0, 0, 0], ["O", "4c", 0, 0.4383, 0.25], ["O", "8f", 0, 0.2752, 0.6069]]}}, "notes_on_the_results": {"notes": ["Through its 8 O, Ca shares faces with 2 Ca, edges with 10 Mn, and corners with 2 Ca and 4 Mn. Through its 6 O, Mn shares edges with 5 Ca and 5 Mn, and corners with 2 Ca and 3 Mn (Mn–O–Mn 137 to 180°).", "The crystal lies 47 meV per atom above another structure of this formula, a measured one (COD 9012372) in space group Pbcm. That structure has a formation energy of −2.469 eV per atom and 10.9 Å³ per atom, and is listed with 28 atoms in its primitive cell. On its own mesh of k-points, that structure's gap is 2.2 eV in r²SCAN+U (a full calculation may find another magnetic order, and a gap that differs by about 1 eV).", "Occupations of the d shells' natural orbitals, out of 1 for each spin, with U = 1.7 eV on Mn: Mn, majority 1.00 × 3, 0.98, 0.48 and minority 0.24, 0.14, 0.09 × 2, 0.05.", "The electrons with a U may settle in several states, and this is the lowest that a search found in this cell."]}, "run_times": {"relaxation_and_ground_state": ["The learned potential PET-OMat, first guess at the structure, which DFT may not use (14 atoms): 14 s on 4 vCPUs (AMD EPYC).", "r²SCAN+U single point, 7 runs (spin-polarised): from 8 s (28 atoms, 20 k-points, light settings) to 36 s (14 atoms, 192 k-points, light settings) on 4 vCPUs (AMD EPYC), summing to 2.1 min.", "r²SCAN+U single point, 13 runs (spin-polarised): from 11 s (14 atoms, 192 k-points, light settings) to 26 s (14 atoms, 640 k-points) on 16 vCPUs (AMD EPYC), summing to 3.8 min.", "r²SCAN+U search for the lowest filling of the orbitals, 2 runs (spin-polarised, light settings): 18 s (28 atoms, 12 k-points) and 21 s (14 atoms, 24 k-points) on 4 vCPUs (AMD EPYC).", "r²SCAN+U relaxation, 3 runs (spin-polarised, 6 steps): from 18 s (14 atoms, 80 k-points) to 26 s (28 atoms, 90 k-points) on 16 vCPUs (AMD EPYC), summing to 66 s.", "r²SCAN+U single point with band energies, 2 runs (28 atoms, 144 k-points, spin-polarised): 20 s (bands at 4 k-points) and 31 s (bands at 87 k-points) on 16 vCPUs (AMD EPYC).", "Together these used 1.7 vCPU-hours."]}}